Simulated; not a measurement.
{"formula": "InSe", "space_group": "I4/mmm", "property": "surface energy and work function", "of": {"face": "(0 0 1)", "termination": "In, with Se at 0.28 Å beneath it as cut"}, "method": {"name": "r²SCAN on a slab", "program": "dft", "known_error": "In our r²SCAN tests, work functions were 0.2 eV too low on average and up to 0.7 (37 faces of 16 crystals), and five elements' mean surface energies within 21% of measurement; compounds' are untested."}, "notes": ["The surface stress is rough: in our test on one face of a metal, it went from 0.8 to 1.9 N/m with the mesh and the thickness.", "The cut breaks 5.7 In–In (2.82 Å) bonds per nm², for the two new faces together.", "The slab is bare and stoichiometric. A learned potential (PET-OMat) chose its cut and starting positions, from which r²SCAN relaxed it, with its middle held. A reconstruction may have been missed, and no other thickness was tried."], "caution": "The crystal's structure or ground state is in some doubt; see the notes after the results.", "structure": {"cell": {"a": 4.173, "c": 11.504}, "sites": [["In", "4e", 0, 0, 0.1228], ["Se", "4e", 0, 0, 0.3528]], "relaxed_in": "r²SCAN", "starting_structure": "a calculated one from the Materials Cloud three-dimensional crystals database, as copied in the data set Massive Atomic Diversity", "slab": {"atoms": 12, "thickness_A": 17.3, "surface_cell": {"a": 4.17, "b": 4.17, "gamma": 90.0}}}, "values": {"surface_energy_J_per_m2": 0.49, "work_function_eV": 4.23, "tensile_surface_stress_averaged_over_directions_N_per_m": 1.5, "outer_atoms_move_out_from_slab_middle_A": {"In": -0.06}}, "measured": ["Measured on InSe (R3m): work function 4.5 eV ((001) face, XPS secondary-electron cutoff)."], "ground_state": {"method": "r²SCAN", "program": "dft", "energy_above_hull_meV_per_atom": 76, "magnetic_order": "none"}, "notes_on_the_results": {"notes": ["The remaining notes are on the crystal's structure and ground state.", "The crystal lies 76 meV per atom above another structure of this formula, one from the Materials Project in space group P6_3/mmc.", "The ground state's bands, in r²SCAN, touch or overlap only slightly, and that functional can close a real gap."]}, "run_times": {"this_property": ["The learned potential PET-OMat, first guess at the structure, which DFT may not use (4 atoms): 14 s on 4 vCPUs (AMD EPYC).", "The learned potential PET-OMat, screening and relaxations of candidate slabs, 3 runs (at most 112 atoms): from 44 s (1 face) to 3.4 min (13 faces) on 16 vCPUs (AMD EPYC), summing to 5.1 min.", "r²SCAN relaxation in a fixed cell, 3 runs (cell with vacuum): from 10 s (12 atoms, 81 k-points, 5 steps) to 33 s (16 atoms, 81 k-points, 7 steps) on 16 vCPUs (AMD EPYC), summing to 67 s.", "r²SCAN single point, 2 runs (cell with vacuum): 24 s (20 atoms, 100 k-points) and 31 s (16 atoms, 169 k-points) on 16 vCPUs (AMD EPYC).", "r²SCAN single point, 4 runs: from 32 s (12 atoms, 169 k-points, cell with vacuum) to 53 s (4 atoms, 2,873 k-points) on 4 vCPUs (AMD EPYC), summing to 2.8 min.", "r²SCAN single point with band energies, 2 runs (cell with vacuum): 32 s (16 atoms, 169 k-points, bands at 32 k-points) and 33 s (20 atoms, 100 k-points, bands at 26 k-points) on 16 vCPUs (AMD EPYC).", "Together these used 2.4 vCPU-hours.", "These runs were for 3 cuts of its faces together."]}}